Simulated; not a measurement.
{"formula": "HfZrTiNi3PdAs4", "space_group": "Pm", "property": "Seebeck coefficient against doping and temperature", "of": {"carriers": "holes"}, "method": {"name": "Boltzmann equation at a constant relaxation time, on r²SCAN's bands with spin–orbit coupling", "program": "The DFT code and BoltzTraP2 26.3.1", "known_error": "In our tests on six undoped semimetals at 300 K, it had the wrong sign in four, and missed the measured coefficients by 9 to 177 μV/K. In later tests with the DFT code on ScAs and WSi₂, whose bands overlap by over 1 eV, it had the right signs, and missed their small coefficients by up to 7 μV/K. Our only test on a doped crystal whose bands overlap by over 0.1 eV in r²SCAN was Cu₃SbSe₄, which is really a semiconductor, and there it missed measured coefficients by up to 340 μV/K."}, "notes": ["BoltzTraP2 interpolated the bands from 649 k-points that symmetry leaves distinct, and misses further points near the edges by about 3 meV.", "Each mass is that of one parabolic band with as many holes and the same conductivity or Seebeck coefficient. Those are of the holes alone, and count the undoped crystal's own among them.", "The values without an axis are for grains of all orientations side by side. In so low a symmetry the axes are the conductivity's principal ones, which are found anew at each doping and temperature.", "While one sign of carrier conducts, the coefficient depends on how the relaxation time changes with energy, and not on its length. The second set of values has scattering in proportion to the density of states, which in doped crystals missed measurements by more, nearly always falling short, and sometimes had the wrong sign. Among undoped semimetals it had the measured sign in CoSi, NbP, NbAs, TaAs and ScAs, but on r²SCAN's bands not in Fe₂VAl.", "Doping only moves the Fermi level in the static crystal's bands, which is crude at 10²¹ per cm³. Phonon drag and polarons are left out, and whether the crystal can be so doped or so heated isn't calculated."], "caution": "Some of these results are doubtful; see the notes after them.", "structure": {"cell": {"a": 6.394, "b": 3.782, "c": 7.291, "beta": 90.4}, "sites": [["Hf", "1a", 0, 0, 0], ["Zr", "1b", 0.0674, 0.5, 0.3845], ["Ti", "1b", 0.555, 0.5, 0.5058], ["Ni", "1a", 0.3765, 0, 0.2559], ["Ni", "1a", 0.9144, 0, 0.6367], ["Ni", "1b", 0.1605, 0.5, 0.7535], ["Pd", "1b", 0.6771, 0.5, 0.1177], ["As", "1a", 0.2943, 0, 0.5904], ["As", "1a", 0.7632, 0, 0.3341], ["As", "1b", 0.292, 0.5, 0.0623], ["As", "1b", 0.7735, 0.5, 0.7899]], "relaxed_in": "r²SCAN", "starting_structure": "a calculated one from the Open Quantum Materials Database"}, "values": {"net_doping_per_cm3": [1e+18, 1e+19, 1e+20, 1e+21], "seebeck_coefficient_microvolt_per_K": {"300 K": [-6, -5, 4, 38], "600 K": [-11, -10, -2, 40], "900 K": [-13, -13, -8, 24]}, "seebeck_coefficient_with_scattering_by_density_of_states_microvolt_per_K": {"300 K": [17, 17, 9, 12], "600 K": [26, 26, 24, 16], "900 K": [29, 29, 28, 18]}, "seebeck_coefficient_by_axis_microvolt_per_K": {"best conducting": {"300 K": [10, 11, 16, 47], "600 K": [30, 30, 36, 55], "900 K": [34, 34, 37, 48]}, "second": {"300 K": [-35, -34, -22, 37], "600 K": [-65, -64, -53, 34], "900 K": [-61, -60, -54, 11]}, "third": {"300 K": [-14, -12, 4, -12], "600 K": [-54, -54, -47, -40], "900 K": [-85, -85, -84, -73]}}, "conductivity_over_relaxation_time_1e18_per_ohm_m_s": {"300 K": [14, 14, 14, 25], "600 K": [18, 18, 19, 24], "900 K": [23, 23, 23, 25]}, "conductivity_over_relaxation_time_by_axis_1e18_per_ohm_m_s": {"best conducting": {"300 K": [24, 24, 25, 49], "600 K": [30, 30, 31, 47], "900 K": [38, 38, 39, 48]}, "second": {"300 K": [12, 11, 11, 17], "600 K": [15, 15, 14, 16], "900 K": [19, 19, 18, 18]}, "third": {"300 K": [6.9, 6.9, 7.0, 8.4], "600 K": [10, 10, 10, 8.3], "900 K": [13, 13, 12, 9.5]}}, "undoped_seebeck_coefficient_microvolt_per_K": {"300 K": -6, "600 K": -11, "900 K": -13}, "undoped_seebeck_coefficient_with_scattering_by_density_of_states_microvolt_per_K": {"300 K": 17, "600 K": 26, "900 K": 29}, "undoped_seebeck_coefficient_by_axis_microvolt_per_K": {"best conducting": {"300 K": 10, "600 K": 30, "900 K": 34}, "second": {"300 K": -36, "600 K": -65, "900 K": -61}, "third": {"300 K": -14, "600 K": -54, "900 K": -85}}, "undoped_conductivity_over_relaxation_time_1e18_per_ohm_m_s": {"300 K": 14, "600 K": 18, "900 K": 23}, "undoped_conductivity_over_relaxation_time_by_axis_1e18_per_ohm_m_s": {"best conducting": {"300 K": 24, "600 K": 30, "900 K": 38}, "second": {"300 K": 12, "600 K": 15, "900 K": 19}, "third": {"300 K": 6.9, "600 K": 10, "900 K": 13}}, "undoped_carriers_of_each_sign_per_cm3": {"300 K": 1.8e+20, "600 K": 3.6e+20, "900 K": 6.3e+20}, "fermi_level_below_the_valence_band_top_eV": {"300 K": [0.11, 0.11, 0.12, 0.24], "600 K": [0.13, 0.13, 0.14, 0.24], "900 K": [0.15, 0.15, 0.16, 0.24]}, "conductivity_mass_in_electron_masses": {"300 K": [0.7, 0.7, 0.74, 1.2], "600 K": [0.97, 0.97, 1.0, 1.3], "900 K": [1.3, 1.3, 1.3, 1.6]}, "seebeck_mass_in_electron_masses": {"300 K": [0.99, 0.99, 1.0, 1.4], "600 K": [1.2, 1.2, 1.2, 1.1], "900 K": [1.2, 1.2, 1.1, 1.1]}, "highest_power_factor_over_relaxation_time_1e10_W_per_m_K2_s": {"300 K": 3.9, "600 K": 3.7, "900 K": 1.5}, "doping_at_that_power_factor_per_cm3": {"300 K": 9e+20, "600 K": 1e+21, "900 K": 1e+21}, "seebeck_coefficient_at_that_power_factor_microvolt_per_K": {"300 K": 41, "600 K": 40, "900 K": 24}, "overlap_of_these_bands_eV": 0.2}, "ground_state": {"method": "r²SCAN", "program": "dft", "energy_above_hull_meV_per_atom": 21, "magnetic_order": "none"}, "notes_on_the_results": {"notes": ["The undoped crystal's own electrons and holes change the coefficient by 10 μV/K or more up to 10²⁰ per cm³ at 300 K, up to 10²¹ at 600 K and up to 10²¹ at 900 K, and the second set's often at heavier doping and lower temperature too. Those values, of which some even have their sign reversed, hang on the overlap, and on giving electrons and holes the same relaxation time. r²SCAN can close a real gap. HSE06 gives these bands no gap.", "The bands have an overlap of 0.20 eV, against an overlap of 0.22 eV without spin–orbit coupling. A narrow gap or an overlap can change much with the method, and these results with it.", "Within 0.3 eV of their top, the valence bands have maxima at a point near k = (0.43, 0, −0.04) (2 valleys). Here k is in the reciprocal axes of the conventional cell. Valleys with a barrier of under 15 meV between them count as one.", "If the real crystal has a gap, even HSE06 may leave it too narrow or closed, since the structure was relaxed without one, which can move the bonds that set it.", "The undoped values hang on the overlap, and the coefficient above all on the assumption that electrons and holes have the same relaxation time. At 300, 600 and 900 K the two sets disagree even in its sign, so the bands alone don't settle it.", "The highest power factor is sought among the dopings of 10¹⁷ to 10²¹ per cm³ that give the coefficient the carriers' own sign, and leave the Fermi level within 0.5 eV of the overlap. At 600 and 900 K it is still rising at one of those limits. At 300, 600 and 900 K its coefficient is under 100 μV/K in size, so the carriers' own conduction of heat would leave a poor thermoelectric."]}, "run_times": {"this_property": ["r²SCAN+SOC single point with band energies, 6 runs (11 atoms, 288 k-points): from 66 s (bands at 129 k-points) to 4.5 min (bands at 146 k-points) on 16 vCPUs, summing to 13 min.", "BoltzTraP2, band interpolation and Boltzmann transport (11 atoms, 22 bands, 649 irreducible k-points): 42 s on 4 vCPUs (AMD EPYC).", "BoltzTraP2, band interpolation and search for valleys (11 atoms, 22 bands, 649 irreducible k-points): 26 s on 4 vCPUs (AMD EPYC).", "Together these used 3.6 vCPU-hours."]}}